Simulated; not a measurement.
{"formula": "LiI", "space_group": "Fm-3m", "property": "the elastic constants, and the bulk, shear and Young's moduli, in a hybrid", "method": {"name": "small strains in a hybrid, starting from the crystal as relaxed in B3LYP", "program": "dft", "run_in": "B3LYP", "as_run": ["The DFT code strained the relaxed crystal in B3LYP. Its stresses are corrected for a coarse k-mesh by runs of r²SCAN."], "in_general": "The crystal is strained slightly along each independent direction, in the hybrid that relaxed it and its own magnetic order. Each cell's atoms are relaxed on a coarse k-mesh, and r²SCAN's change of stress on a fine one corrects for that, except in a magnetic or correlated insulator, or where a strain nearly closes r²SCAN's gap. The moduli are Hill's means at 0 K. The DFT code relaxes the crystal and each strained cell's atoms, and gives the stresses. Our own scripts combine them and fit the constants."}, "notes": ["The DFT code strained the relaxed crystal in B3LYP. Its stresses are corrected for a coarse k-mesh by runs of r²SCAN."], "structure": {"cell": {"a": 6.124}, "sites": [["Li", "4a", 0, 0, 0], ["I", "4b", 0.5, 0.5, 0.5]], "relaxed_in": "B3LYP", "starting_structure": "a measured one from the Crystallography Open Database"}, "values": {"bulk_modulus_in_GPa": 18, "shear_modulus_in_GPa": 9, "Young's_modulus_in_GPa": 24}, "notes_on_the_results": {"notes": ["Elastic constants in GPa (atoms relaxed under strains of about 1%): C₁₁ = 24.7, C₁₂ = 14.5, C₄₄ = 14.3.", "A polycrystal, by Hill's mean: bulk modulus 17.9 GPa, shear modulus 9.5 GPa, Young's modulus 24.2 GPa, Poisson's ratio 0.27.", "Held at the hybrid's lattice and not its own, and with its atoms relaxed, r²SCAN gives a bulk modulus of 16.4 GPa and a shear modulus of 11.0 GPa."]}, "run_times": {"this_calculation": ["r²SCAN relaxation in a fixed cell for the elastic constants, 3 runs (2 atoms, 7×7×7 k-mesh, 1 step): 2 to 3 s each on 4 vCPUs (AMD EPYC), summing to 7 s.", "B3LYP relaxation in a fixed cell for the elastic constants, 2 runs (2 atoms, 4×4×4 k-mesh, 1 step): 2 to 3 s each on 16 vCPUs (AMD EPYC).", "r²SCAN single point for the elastic constants, 4 runs (2 atoms): from 1 s (4×4×4 k-mesh) to 1 s (7×7×7 k-mesh) on 4 vCPUs (AMD EPYC), summing to 4 s.", "Together these used 2.1 vCPU-minutes."]}}